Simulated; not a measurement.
{"what": "Modifying a surface, as before an etch: added HF, on Si(111), with one H on each top Si atom", "coverage": "3 HF molecules in the cell, which is 2.6 per nm², or 1/3 for each (1×1) cell of the unreconstructed face", "series": "The coverage changes, through 1, 2, 3, 4 and 6 in the cell.", "method": "Plane-wave PAW DFT in our DFT code, with a smooth cutoff centred on 570 eV, a Γ-centred 3×3 mesh, a dipole correction, and Gaussian smearing of 0.02 eV, extrapolated to zero. Slabs and gases were relaxed in r²SCAN+rVV10. RPBE, rev-vdW-DF2 and HSE06 are single points on the r²SCAN+rVV10 structures and lattice, and of those only rev-vdW-DF2 has dispersion. The cell keeps the untreated lattice, so a modified layer can be strained. Energies have no zero-point, thermal or spin–orbit terms, and none is a barrier. Each slab's energy had a search for lower electronic states, spin-polarised ones included (a lighter one in HSE06). Each gas is the lowest of a few shapes, in each functional's own lowest spin, which needn't be the measured ground state.", "starting_surface": "H₁₈Si₅₄, over 115.2 Å². The slab was cut from the bulk crystal, with 3 bilayers and an H-capped back. The lowest bilayer and its H are held.", "search": "Basin hopping with short anneals, on the learned potentials PET-MAD-XS and PET-MAD-S (1.6), which have no spin, tried 7,464 structures, with the added atoms on the surface, in its bonds and beneath it. From the lowest, 400 more were tried on another learned potential. The lowest structures on like materials, at a neighbouring coverage (after a further search) and with other added elements were also tried here, first on a learned potential. The surface's own atoms could move, but none was added or lost. A structure didn't count if a molecule had come off (but for a hydride that hydrogen bonds hold), if two like added atoms had bonded, if one lay among the held atoms, or if it stood over 6 Å above the starting top. DFT calculated 20 of them and relaxed 9, with PET-MAD-S choosing the optimiser's steps. The lowest in this cell needn't be the real surface's form, nor one that it can reach.", "known_errors": "This kind's check against measurements passed for structures, and missed for energies and levels. In r²SCAN+rVV10, 25 bond lengths of adatoms on metals, Si and Ge were off by a mean 1.3% (0.03 Å), and the commonest site was right in all 30 layers, though for I on Ni(100) the lowest structure was a rebuilt one, and not the measured overlayer. It overbound H, O, Cl and I on metals by a mean 12% of the bond to the free atom (0.41 eV in 14 cases, against a mark of 8%), and by 28% in the four with a halogen. On those 14, rev-vdW-DF2 erred by 12% and RPBE by 5%. They take the lowest calculated coverage, which can be below the measured one. In r²SCAN+rVV10, eight changes of a work function, ionisation energy or electron affinity were off by a mean 38% (0.51 eV, against a mark of 25%), and 11 of 12 measured signs were right. The largest error was 87% (2.6 eV), for O on diamond, where the search found a rebuilt layer that the real surface needn't have. No binding energy was checked on a semiconductor. Against nine measured enthalpies of reactions among main-group gases, the bare electronic energies were off by a mean 2% (0.16 eV) in r²SCAN+rVV10, 8% in RPBE, 5% in rev-vdW-DF2 and 2% in HSE06. Against four of tungsten's fluorides, which also lack spin–orbit coupling, r²SCAN+rVV10 overbound by a mean 7% (0.9 eV). Removal energies haven't been checked against measurements, and aren't etch rates. They can jump by several eV between coverages, with how well the hole heals. Of about 1,600 whose remaining atoms another calculation also reached, a fifth were over 10% lower with the rest in its lowest known form. RPBE's removal energies can be far below the others'. In one test each on Si, TiN and HfO₂, relaxing the slabs in RPBE at its own volume raised them by 1, 5 and 19% (up to 0.65 eV), which closed under a fifth of that difference. A second search, twice as hard and from another seed, ended over 0.05 eV a cell above or below the first in 3 of 78 plain overlayers, and in 33 of 76 rebuilt layers. Those 33 differed by a median 3% of the mean reaction energy (0.04 eV), and four by over 10%. On the same structures and one k-point, VASP differed from our DFT code by a mean 0.7% in both 173 reaction energies (0.01 eV) and 100 removal energies (0.03 eV). Lower structures can still have been missed. A rebuilt layer's shift of levels depends on the structure that its search ended in, which all the methods share. In 76 such layers a second search moved it by a mean 22% (0.24 eV) in r²SCAN+rVV10, and by up to 2 eV, with a change of sign. It moved 78 plain overlayers' shifts by a mean 4%, and seven of those by 0.05 to 0.5 eV.", "lowest_structure_in_r²SCAN+rVV10": "Back bonds broken in the cell: 3. Added atoms that lie beneath a neighbour: 0. Atoms other than H, N, O, S and halogens that lie over 1.2 Å from the starting places that they best match: 1 Si (up to 4.1 Å; 1 lifted by over 1.5 Å, and at most 3.2). Still whole: 0 of the 3 HF.", "reaction_energies_eV (negative is downhill)": [{"reaction": "HF(g) → HF(surface, split or whole)", "mean_from_the_starting_surface": {"r²SCAN+rVV10": -1.14, "RPBE": -0.76, "rev-vdW-DF2": -1.03, "HSE06": -0.93}, "methods_on_its_sign": "they agree", "mean_from_2_to_3_in_the_cell": {"r²SCAN+rVV10": -1.6, "RPBE": -1.22, "rev-vdW-DF2": -1.46, "HSE06": -1.36}}], "taking_off_an_atom": {"about": "The energy to take one atom of the surface into the gas, alone or with ligands from within 5 Å. PET-MAD-S ranked up to 12 unlike atoms that have enough within that reach, mostly with only their own and the nearest others, and DFT relaxed what the easiest of those left behind. That had no further search, so each value is an upper bound on its reaction's energy in this cell. A lone atom was taken from a modified site. Bonds and moves are net changes, since a like atom can drop into the hole. Only these products were tried.", "from_this_surface": [{"leaves_as": "SiF₃(g)", "its_unpaired_electrons_in_r²SCAN+rVV10": 1, "energy_eV": {"r²SCAN+rVV10": 3.08, "RPBE": 2.56, "rev-vdW-DF2": 3.05, "HSE06": 2.95}, "methods_on_the_sign": "they agree", "bonds_cut": {"Si–Si": 1}, "its_ligands": "It had 3 of its 3 ligands already.", "atoms_tried": 2, "largest_move_of_the_rest_Å": 2.05}, {"leaves_as": "SiF₂(g)", "its_unpaired_electrons_in_r²SCAN+rVV10": 0, "energy_eV": {"r²SCAN+rVV10": 2.23, "RPBE": 1.52, "rev-vdW-DF2": 1.85, "HSE06": 1.92}, "methods_on_the_sign": "they agree", "bonds_cut": {"Si–Si": 1, "Si–F": 1}, "net_bonds_gained_by_the_rest": {"Si–F": 1}, "its_ligands": "It had 2 of its 2 ligands already.", "atoms_tried": 4, "largest_move_of_the_rest_Å": 1.49}], "from_the_starting_surface": [{"leaves_as": "SiH(g)", "its_unpaired_electrons_in_r²SCAN+rVV10": 1, "energy_eV": {"r²SCAN+rVV10": 6.97, "RPBE": 5.94, "rev-vdW-DF2": 6.39, "HSE06": 6.96}, "methods_on_the_sign": "they agree", "bonds_cut": {"Si–Si": 3}, "its_ligands": "It had 1 of its 1 ligand already.", "atoms_tried": 2, "largest_move_of_the_rest_Å": 0.11, "doubts": ["Some of these results are doubtful; see the notes after them."], "notes_on_the_results": {"doubts": ["It has little or no gap in r²SCAN+rVV10, and the mesh was chosen for a slab with one."]}}]}, "the_modified_layer": {"about": "All in r²SCAN+rVV10, as means over each group. For the surface's own atoms, two numbers are the values before and after the modification. Bonds are judged by distance. A back bond joins two of the starting surface's atoms, other than H and terminal groups, and counts as broken once it's 25% longer or another atom has gone into it. ICOHP (more negative for a stronger covalent bond, and not a bond energy) and the bond order ICOBI come from our DFT code's own, still provisional projection, and compare only between bonds of the same elements. Bader's charges are left out where their basins are in doubt. Löwdin's depend on the projection, and show only trends.", "added_atoms": [{"atoms": "3 F, bonded to 1 Si", "height_over_those_Å": 0.59, "Bader_charge_e": -0.87, "Löwdin_charge_e": -0.47, "F–Si": {"length_Å": 1.581, "ICOHP_eV": -8.67, "ICOBI": 0.68}}, {"atoms": "3 H, bonded to 1 Si", "height_over_those_Å": 0.7, "Bader_charge_e": -0.67, "Löwdin_charge_e": -0.07, "H–Si": {"length_Å": 1.482, "ICOHP_eV": -6.22, "ICOBI": 0.93}}], "lowest_and_highest_added_atom_over_the_starting_top_Å": [-3.18, 1.58], "mean_distance_to_the_nearest_like_added_atom_Å": {"H": 2.15, "F": 2.54}, "the_surface's_atoms": [{"atoms": "1 lifted Si, bonded to 3 F of the added atoms", "rise_Å": 3.2, "Bader_charge_e": [-0.01, 2.1], "change_of_Löwdin_charge_e": 1.69, "back_bonds_an_atom": {"before": 4.0, "kept": 1.0, "broken": 3.0}, "kept_back_bonds": {"to": "Si", "length_Å": [2.346, 2.321], "ICOHP_eV": [-5.55, -6.17], "ICOBI": [0.938, 0.887]}}, {"atoms": "3 Si, bonded to 1 H of the added atoms", "rise_Å": 0.2, "Bader_charge_e": [0.45, 1.14], "change_of_Löwdin_charge_e": 0.12, "back_bonds_an_atom": {"before": 3.3, "kept": 2.3, "broken": 1.0}, "kept_back_bonds": {"to": "Si", "length_Å": [2.35, 2.34], "ICOHP_eV": [-5.54, -5.59], "ICOBI": [0.932, 0.945]}}], "broken_back_bonds_in_the_cell": 3}, "levels_eV": {"about": "The edges are the highest filled and lowest empty levels on the mesh, from the vacuum over the top face. The whole slab's are often states of its untreated back. They are a thin slab's, which may be surface states, and aren't the bulk's ionisation energy or electron affinity.", "edges": {"r²SCAN+rVV10": {"before": {"whole_slab": [-4.92, -3.63]}, "after": {"whole_slab": [-5.47, -4.08]}}, "HSE06": {"before": {"whole_slab": [-5.15, -3.44]}, "after": {"whole_slab": [-5.73, -3.92]}}}, "rise_of_the_vacuum_level_over_the_held_atoms'_potential": {"r²SCAN+rVV10": 0.51, "RPBE": 0.49, "rev-vdW-DF2": 0.5, "HSE06": 0.55}}, "other_structures": {"others_that_r²SCAN+rVV10_relaxed_to_within_0.01_to_0.2_eV_a_cell": 0}, "structure": {"about": "Relaxed in r²SCAN+rVV10, in Cartesian Å, and without its 27 deepest atoms.", "cell": [[11.531, 0.0, 0.0], [-5.766, 9.986, 0.0], [0.0, 0.0, 30.0]], "added": ["F 5.41 9.01 13.60", "F 6.63 6.78 13.60", "F 4.10 6.84 13.48", "H -2.86 8.31 11.19", "H 1.92 0.01 11.15", "H -3.75 8.93 8.84"], "others": ["Si 5.41 7.56 12.96", "H 1.92 2.16 12.18", "H -0.99 7.22 12.17", "H 7.67 4.43 12.04", "H 5.76 1.11 12.04", "H 9.60 1.10 12.04", "H 3.86 4.41 12.01", "H 1.90 7.80 12.01", "H -0.04 4.41 12.00", "Si -1.62 7.58 10.87", "Si 1.91 1.45 10.86", "Si 5.58 7.66 10.65", "Si 7.68 4.43 10.55", "Si 9.60 1.11 10.55", "Si 5.76 1.11 10.55", "Si 3.84 4.42 10.52", "Si 1.90 7.77 10.52", "Si -0.03 4.42 10.51", "H -4.68 8.38 10.46", "Si 1.90 5.54 9.78", "Si 7.68 2.21 9.78", "Si -1.94 5.55 9.77", "Si 3.84 2.21 9.77", "Si -0.01 2.20 9.77", "Si -0.01 8.88 9.77", "Si 5.75 5.51 9.76", "Si 3.81 8.88 9.76", "Si 1.92 5.55 7.43", "Si -1.93 5.56 7.42", "Si 7.69 2.22 7.42", "Si 0.00 2.21 7.42", "Si 3.83 2.21 7.42", "Si -0.01 8.87 7.42", "Si 5.76 5.55 7.41", "Si 3.85 8.87 7.41", "Si -3.82 8.89 7.35", "Si -1.92 3.33 6.64", "Si 1.92 9.98 6.64", "Si 5.76 3.33 6.64", "Si 0.00 6.65 6.63", "Si 1.92 3.33 6.63", "Si 3.84 6.65 6.63", "Si 7.69 6.66 6.63", "Si 11.53 0.00 6.63", "Si 3.86 0.01 6.61"]}, "run_times": ["r²SCAN+rVV10 relaxation of the starting surface in our DFT code, with other functionals' single points (72 atoms): 305 s on 16 vCPUs (AMD EPYC).", "r²SCAN+rVV10 relaxations of a gas in our DFT code, with other functionals' single points, 4 runs (2 to 4 atoms): 303 to 1,851 s each on 8 vCPUs (AMD EPYC).", "relaxations with the treatment undone, on the learned potential PET-MAD-S (1.6): 20 s on 16 vCPUs (AMD EPYC).", "r²SCAN+rVV10 relaxations of the surfaces that products leave behind, in our DFT code, with other functionals' single points, 2 runs (70 to 74 atoms): 1,516 to 2,389 s each on 16 vCPUs (AMD EPYC, Intel Xeon).", "HSE06 single points in our DFT code, from r²SCAN+rVV10's states, 2 runs (70 to 78 atoms): 48 to 52 s each on one H200.", "a look for atoms to remove, on the learned potential PET-MAD-S (1.6), 2 runs: 21 to 30 s each on 16 vCPUs (AMD EPYC 9755, Intel Xeon).", "basin hopping on the learned potentials PET-MAD-XS and PET-MAD-S (1.6), 3 runs (78 atoms): 692 to 1,242 s each on 16 vCPUs (AMD EPYC, Intel Xeon).", "random changes to structures, with no calculation, 2 runs: 4 to 5 s each on 4 vCPUs (Intel Xeon).", "relaxations with a learned potential, and not DFT, 6 runs (78 atoms): 1 to 31 s each on one shared H100.", "r²SCAN+rVV10 relaxations of a coverage's candidates in our DFT code, with other functionals' single points (78 atoms): 1,585 s on 16 vCPUs (AMD EPYC)."]}